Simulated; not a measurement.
{"formula": "Ca2ScZrO6", "space_group": "P2_1/c", "property": "Bader charges", "method": {"name": "r²SCAN, with Bader's analysis of the density", "program": "our DFT code", "known_error": "In our tests on over 100 crystals, our DFT code's and VASP's mean charges of an element differed by 0.01 e in the median, and by about 0.3 e at most, in perchlorates, where our DFT code's match a calculation with all the electrons."}, "notes": ["A Bader charge is not an oxidation state: in a salt it's usually smaller, and in an alloy it also counts how the atoms share the space.", "Our own script averages the atoms' charges, and gives any maximum of the density on a bond between two like atoms of a non-metal or metalloid to those atoms.", "Electrons between the atoms, as in an electride, count as an atom's unless the density has a maximum there.", "The remaining notes are on the crystal's structure and ground state.", "r²SCAN can give a metal moments that are too large, or that the real one lacks, and can choose the wrong order."], "caution": "The crystal's structure or ground state is in some doubt; see the notes after the results.", "structure": {"cell": {"a": 5.597, "b": 5.799, "c": 9.619, "beta": 125.04}, "sites": [["Ca", "4e", 0.2298, 0.0555, 0.7481], ["Sc", "2a", 0, 0, 0], ["Zr", "2d", 0.5, 0, 0.5], ["O", "4e", 0.1439, 0.2059, 0.4397], ["O", "4e", 0.2334, 0.7083, 0.4364], ["O", "4e", 0.3666, 0.0455, 0.2501]], "relaxed_in": "r²SCAN", "starting_structure": "a calculated one from the Alexandria database"}, "values": {"mean_charges_e": {"Ca": 1.6, "Sc": 2.1, "Zr": 2.63, "O": -1.32}, "mean_basin_volumes_Å3": {"Ca": 11.8, "Sc": 8.3, "Zr": 9.9, "O": 14.3}}, "ground_state": {"method": "r²SCAN", "program": "our DFT code", "energy_above_hull_meV_per_atom": 117, "magnetic_order": "ferromagnetic"}, "notes_on_the_results": {"notes": ["The remaining notes are on the crystal's structure and ground state.", "The crystal's carriers and moments are those of holes in its anions' p bands. A functional without exact exchange spreads such holes too far, and so can a hybrid on the same symmetric structure. A real crystal would probably trap them, on single anions or in bonds between two, and not be a magnetic metal."]}, "run_times": {"this_property": ["Our DFT code, r²SCAN single point with Bader charges (20 atoms, 350 k-points, spin-polarised): 80 s on 16 vCPUs (AMD EPYC)."]}}